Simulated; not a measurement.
{"formula": "MnNbOF5·4H2O", "space_group": "P2_1", "property": "relaxed structure and formation energy", "method": {"name": "r²SCAN+U+rVV10 (U = 1.7 eV on Mn)", "program": "dft", "known_error": "On molecular and organic crystals with hydrogen in our tests, none with a Hubbard U, it put 14 formation energies 0.1 eV per atom below their measured enthalpies, and made volumes 5% too small, on average. Its competing phases and elements may have used any of our builds. Put on one zero, their energies agreed within 0.13 meV per atom in nine of ten, but about one magnetic run in fifty ended in another state."}, "notes": ["The hull is built from a list of measured and predicted phases of these elements, in the same method. Most of those were relaxed by a learned potential and then loosely by DFT, which in a few left the potential's cell as it was.", "The energies of the metals with a U, and of O₂, F₂ and Cl₂, each have a shift that is fitted to measured formation enthalpies.", "In our tests on fluorides of Cr and Co, the method favoured the metal's higher valence by about 0.2 eV per metal atom, which bears on the energy above the hull.", "The formation energy leaves out zero-point energy, which matters with so much hydrogen.", "A label such as O1 counts that element's sites, in the structure's order.", "Our list of phases has no other structure of this formula, so none was compared.", "The relaxed crystal is itself among the listed phases, one from the Materials Project.", "Its gap is called direct or indirect in the zone of the magnetic cell, which is twice as large as the crystal's primitive cell and folds its bands.", "In our tests on oxides of divalent Mn or Ni, the gap in r²SCAN with a U was mostly too narrow, by up to 1.8 eV.", "r²SCAN+U+rVV10 can choose the wrong magnetic order, or give one to a crystal that really has none."], "structure": {"cell": {"a": 5.398, "b": 10.329, "c": 7.482, "beta": 108.03}, "sites": [["Mn", "2a", -0.0064, 0.0006, 0.2511], ["Nb", "2a", 0.4914, 0.5026, 0.2309], ["O", "2a", 0.0972, 0.6684, 0.6046], ["O", "2a", 0.108, 0.829, 0.1231], ["O", "2a", 0.278, 0.3652, 0.6804], ["O", "2a", 0.2705, 0.1314, 0.1795], ["O", "2a", 0.2727, 0.5457, 0.0126], ["H", "2a", 0.2002, 0.6545, 0.5202], ["H", "2a", 0.1954, 0.8413, 0.0285], ["H", "2a", 0.189, 0.736, 0.6903], ["H", "2a", 0.2234, 0.7727, 0.2164], ["H", "2a", 0.2343, 0.2767, 0.7025], ["H", "2a", 0.2653, 0.2183, 0.2281], ["H", "2a", 0.2368, 0.1426, 0.0452], ["H", "2a", 0.2785, 0.366, 0.5506], ["F", "2a", 0.219, 0.1077, 0.7901], ["F", "2a", 0.2623, 0.9442, 0.5091], ["F", "2a", 0.2541, 0.3844, 0.3034], ["F", "2a", 0.359, 0.8524, 0.8587], ["F", "2a", 0.3989, 0.6433, 0.3739]], "relaxed_in": "r²SCAN+U+rVV10 (U = 1.7 eV on Mn)", "before_relaxation": {"source": "a calculated one from the Materials Project", "space_group": "P2_1", "cell": {"a": 5.728, "b": 10.689, "c": 7.705, "beta": 108.01}, "sites": [["Mn", "2a", 0.0008, 0, 0.2516], ["Nb", "2a", 0.4801, 0.5025, 0.2292], ["O", "2a", 0.1243, 0.6615, 0.6241], ["O", "2a", 0.1248, 0.8377, 0.1248], ["O", "2a", 0.2479, 0.3659, 0.6764], ["O", "2a", 0.2493, 0.1332, 0.177], ["O", "2a", 0.2656, 0.533, 0.011], ["H", "2a", 0.2078, 0.649, 0.5316], ["H", "2a", 0.2078, 0.8499, 0.0318], ["H", "2a", 0.2176, 0.7273, 0.7058], ["H", "2a", 0.2181, 0.7721, 0.2068], ["H", "2a", 0.2417, 0.2783, 0.7141], ["H", "2a", 0.2426, 0.2207, 0.2151], ["H", "2a", 0.2463, 0.1362, 0.0488], ["H", "2a", 0.2474, 0.3632, 0.5488], ["F", "2a", 0.2651, 0.1178, 0.8073], ["F", "2a", 0.2661, 0.9654, 0.5119], ["F", "2a", 0.2699, 0.3813, 0.3097], ["F", "2a", 0.3599, 0.8578, 0.8536], ["F", "2a", 0.3633, 0.6409, 0.3554]]}}, "values": {"formation_energy_eV_per_atom": -1.925, "energy_above_hull_meV_per_atom": 0, "band_gap_eV": 2.37, "gap_is_direct": true, "least_direct_gap_eV": 2.37, "density_g_per_cm3": 2.77, "volume_Å3_per_atom": 9.92, "magnetic_order": "antiferromagnetic", "kind_of_order_is_decided_in_this_method": true, "net_moment_μB_per_formula_unit": 0.0, "dimensions_of_bonding": 1, "is_polar": true, "nearest_neighbours_Å": {"O–H": 0.97, "Nb–O": 1.75, "H–F": 1.76, "Nb–F": 1.95, "Mn–O": 2.1}, "neighbours": {"Mn": "5 O at 2.10 to 2.20 Å and 1 F at 2.11 Å [MnO₅F octahedron, angles 83 to 97°]", "Nb": "1 O at 1.75 Å and 5 F (1 at 1.95, 3 at 1.96 and 1 at 2.08 Å) [NbOF₅ octahedron, uneven bonds, angles 81 to 96°]", "O1, O2, O3 and O4": "2 H at 0.97 Å (105° apart) and 1 Mn at 2.18 to 2.20 Å", "O5": "1 Nb at 1.75 Å and 1 Mn at 2.10 Å (Nb–O–Mn 152°)", "H1, H2, H3, H4, H5, H6, H7 and H8": "1 O at 0.97 Å, facing 1 F at 1.76 to 1.92 Å (O–H···F 161 to 176°)", "F1, F3 and F4": "2 H at 1.76 to 1.92 Å (bonded to other atoms) and 1 Nb at 1.95 to 1.96 Å", "F2": "1 Nb at 2.08 Å and 1 Mn at 2.11 Å (Nb–F–Mn 147°)", "F5": "1 H at 1.76 Å (bonded to another atom) and 1 Nb at 1.96 Å"}, "shortest_distances_of_other_pairs_Å": {"Mn–Nb": 3.74}, "lowest_mixture_of_other_formulas": [{"formula": "MnF2·4H2O", "space_group": "Pca2_1", "share_of_atoms": 0.562, "formation_energy_eV_per_atom": -1.461, "structure_is_by_analogy": true}, {"formula": "NbO2H5F6", "space_group": "P-1", "share_of_atoms": 0.28, "formation_energy_eV_per_atom": -2.188, "structure_is_by_analogy": true}, {"formula": "NbO2F", "space_group": "P3_121", "share_of_atoms": 0.12, "formation_energy_eV_per_atom": -3.128, "structure_is_from": "our own calculations"}, {"formula": "MnF2", "space_group": "Pbcn", "share_of_atoms": 0.037, "formation_energy_eV_per_atom": -2.944, "structure_is_from": "the Materials Project"}], "energy_above_that_mixture_meV_per_atom": -5}, "measured": ["Measured on MnNbOF5(H2O)4 (orthorhombic): density 2.91 g/cm³ (powder, X-ray density).", "Measured on MnNbOF5(H2O)4 (orthorhombic): density 2.76 g/cm³ (powder, pycnometry)."], "notes_on_the_results": {"notes": ["DFT reaches this structure both by itself and after a learned potential has taken the relaxation's first steps. No distortion of lower symmetry was looked for, except any that an order of spins or orbitals brings, so the crystal may be unstable against one.", "Through its 5 O and 1 F, Mn shares corners with 2 Nb. Through its 1 O and 5 F, Nb shares corners with 2 Mn.", "The strongest bonds, judged by their lengths, form chains, and the shortest contact between those is H–F at 1.76 Å. Between atoms other than H it is O–F at 2.73 Å.", "The formation energy is relative to Mn's fitted energy, bcc Nb, O₂'s fitted energy, H₂ molecules and F₂'s fitted energy.", "The MnF₂ in the mixture lies 3 meV per atom below its usual form, which is in space group P4_2/mnm (COD 9007535).", "Occupations of the d shells' natural orbitals, out of 1 for each spin, with U = 1.7 eV on Mn: Mn, majority 1.00 × 3, 0.99, 0.98 and minority 0.08 × 2, 0.02 × 2, 0.01."]}, "run_times": {"relaxation_and_ground_state": ["The learned potential PET-OMat, first guess at the structure, which DFT may not use (40 atoms): 13 s on 4 vCPUs (Intel Xeon).", "r²SCAN+U+rVV10 single point, 19 runs (spin-polarised): from 17 s (40 atoms, 20 k-points, light settings) to 4.6 min (80 atoms, 9 k-points, light settings) on 4 vCPUs, summing to 19 min.", "r²SCAN+U+rVV10 single point (80 atoms, 12 k-points, spin-polarised, light settings): 12 s on 16 vCPUs (AMD EPYC).", "r²SCAN+U+rVV10 relaxation, 3 runs (40 atoms, spin-polarised): from 45 s (108 k-points, 2 steps) to 72 s (24 k-points, 11 steps) on 16 vCPUs, summing to 2.9 min.", "r²SCAN+U+rVV10 relaxation, 2 runs (40 atoms, spin-polarised, 2 steps): 58 s (24 k-points) and 2.0 min (20 k-points) on 4 vCPUs.", "r²SCAN+U+rVV10 relaxation (80 atoms, 54 k-points, spin-polarised, 2 steps): 6 s on one H100 GPU.", "r²SCAN+U+rVV10 single point with band energies, 2 runs (80 atoms, 54 k-points, spin-polarised): 6 s (bands at 21 k-points) and 8 s (bands at 64 k-points) on one H100 GPU.", "Together these used 2.3 vCPU-hours and 20 s of an H100."]}}